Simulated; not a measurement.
{"formula": "CsLiSnS2", "space_group": "C2/m", "property": "Bader charges", "method": {"name": "r²SCAN+rVV10, with Bader's analysis of the density", "program": "our DFT code", "known_error": "In our tests on over 100 crystals, our DFT code's and VASP's mean charges of an element differed by 0.01 e in the median, and by about 0.3 e at most, in perchlorates, where our DFT code's match a calculation with all the electrons."}, "notes": ["Sites are numbered by element in the order of the structure's list, and are given only where an element's atoms differ by 0.05 e or more.", "A Bader charge is not an oxidation state: in a salt it's usually smaller, and in an alloy it also counts how the atoms share the space.", "Our own script averages the atoms' charges, and gives any maximum of the density on a bond between two like atoms of a non-metal or metalloid to those atoms.", "The values leave out spin–orbit coupling.", "The remaining notes are on the crystal's structure and ground state.", "The gap in r²SCAN+rVV10 is typically 20 to 30% too narrow, by our tests."], "caution": "The crystal's structure or ground state is in some doubt; see the notes after the results.", "values": {"mean_charges_e": {"Cs": 0.8, "Li": 0.87, "Sn": 0.86, "S": -1.27}, "charges_of_unlike_sites_e": {"S1": -1.14, "S2": -1.39}, "mean_basin_volumes_Å3": {"Cs": 37.4, "Li": 3.4, "Sn": 27.1, "S": 35.7}}, "structure": {"cell": {"a": 14.995, "b": 3.979, "c": 10.09, "beta": 112.19}, "sites": [["Cs", "4i", 0.1145, 0, 0.2223], ["Li", "4i", 0.2032, 0, 0.9045], ["Sn", "4i", 0.4324, 0, 0.3327], ["S", "4i", 0.1719, 0, 0.6438], ["S", "4i", 0.3736, 0, 1.0593]], "relaxed_in": "r²SCAN+rVV10", "starting_structure": "a calculated one from the Alexandria database"}, "ground_state": {"method": "r²SCAN+rVV10", "program": "our DFT code", "energy_above_hull_meV_per_atom": 17, "magnetic_order": "none"}, "notes_on_the_results": {"notes": ["The remaining notes are on the crystal's structure and ground state.", "The crystal's relaxation moved far from the starting structure.", "The crystal's strongest bonds, judged by their lengths, formed layers before its relaxation, and now form a three-dimensional network."]}, "run_times": {"this_property": ["Our DFT code, r²SCAN+rVV10 single point with Bader charges (10 atoms, 144 k-points): 13 s on 16 vCPUs (Intel Xeon)."]}}